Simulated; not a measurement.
{"formula": "Al(OH)2Cl·2H2O", "space_group": "C2/c", "property": "refractive index and optical absorption", "method": {"name": "r²SCAN+rVV10 by independent particles, moved to HSE06's gap, without excitons, local fields, phonons or spin–orbit coupling", "program": "dft", "known_error": "In our tests on 54 crystals with direct gaps over 1.2 eV, it missed the refractive index measured below the gap by 3% on average, while Abbe numbers were about a quarter too high, and absorption near the edge was often only half the measured."}, "notes": ["Local fields would lower the index and the absorption most for light polarised perpendicular to its chains.", "The onsets share the error of HSE06's gap. In our tests on 19 crystals other than halides to which it gave over 6 eV, HSE06 missed the measured gap, mostly an edge of absorption, by 0.65 eV on average, and was usually too narrow.", "The remaining notes are on the crystal's structure and ground state.", "The gap in r²SCAN+rVV10 is typically 20 to 30% too narrow, by our tests."], "values": {"refractive_index_at_long_wavelengths": 1.51, "electronic_permittivity": 2.29, "refractive_index_at_589_nm": 1.52, "refractive_index_at_589_nm_by_polarisation": {"along b": 1.51, "at 7° from c": 1.52, "nearly perpendicular to the bc plane": 1.55}, "birefringence_at_long_wavelengths": 0.037, "birefringence_at_589_nm": 0.037, "abbe_number": 68, "onset_of_direct_absorption_at_1_per_μm_eV": 7.37, "onset_above_band_gap_eV": 0.31, "onset_of_direct_absorption_at_10_per_μm_eV": 7.88, "direct_absorption_at_589_nm_per_μm": 0, "efficiency_of_an_ideal_solar_cell_0.5_μm_thick_by_direct_absorption_percent": 0.0}, "structure": {"cell": {"a": 8.731, "b": 13.146, "c": 5.123, "beta": 124.44}, "sites": [["Al", "4e", 0, 0.0506, 0.25], ["O", "8f", 0.1399, 0.0399, 0.6851], ["O", "8f", 0.1503, 0.1642, 0.2705], ["H", "8f", 0.0906, 0.2166, 0.1055], ["H", "8f", 0.2492, 0.0769, 0.8429], ["H", "8f", 0.268, 0.1502, 0.2961], ["Cl", "4e", 0, 0.6648, 0.25]], "relaxed_in": "r²SCAN+rVV10", "starting_structure": "a measured one from the Crystallography Open Database"}, "ground_state": {"method": "r²SCAN+rVV10", "program": "dft", "energy_above_hull_meV_per_atom": 8, "magnetic_order": "none"}, "notes_on_the_results": {"notes": ["Every transition is moved up by 1.27 eV, which makes the least direct gap 7.09 eV, as in HSE06. The band gap in HSE06 is 7.06 eV, and without phonons nothing is absorbed between the two.", "The transition across r²SCAN+rVV10's least direct gap, at Γ, is forbidden or nearly so: its Kane energy 2|p|²/m is under 0.01 eV. The first transition at that point whose mean Kane energy is 1 eV or more lies 0.29 eV higher.", "Some polarisation reaches 1 per μm at 7.19 eV, and at 7.54 eV all of them do, a spread of 0.35 eV. The first polarisation lies at 20° from a and the last at 20° from c, 56° apart.", "Up to 14 eV, the mean ε₂, smoothed, has a peak of 3.3 at 11.8 eV."]}, "run_times": {"this_property": ["HSE06 single point with band energies (24 atoms, 36 k-points, bands at 4 k-points): 17 s on 16 vCPUs (AMD EPYC).", "r²SCAN+rVV10 single point with independent-particle optics, 2 runs (24 atoms, 80 k-points): 11 s (1 k-point for the optics, 43 empty bands) and 72 s (63 empty bands) on 16 vCPUs (AMD EPYC).", "Together these used 27 vCPU-minutes."]}}